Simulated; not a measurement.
{"formula": "CeUH2Br4", "space_group": "P-6m2", "property": "orbital make-up of the electronic states", "method": {"name": "r²SCAN+rVV10, with Löwdin's projections of the states", "program": "our DFT code", "known_error": "In our tests on 61 crystals, our DFT code and VASP agreed within 0.05 eV on a centre and 1 point on a share nine times in ten, but another choice of orbitals often changes a share by 10 to 60% of itself, and typically moves a centre by 0.1 eV, or by 0.3 for an early metal's d and 0.7 for a metal's p."}, "notes": ["Our DFT code projects the states on free atoms' orbitals, made orthogonal by Löwdin's method, and our own script averages over energy, so counts and shares are approximate.", "A shell's centre is the mean energy of the middle 80% of its filled states, over all its element's atoms, and its marks are the means around their 10% and 90% points. Its count includes its share of the bonds, so a formally empty shell has one too.", "In reality the 5f states of U are much changed by spin–orbit coupling and by correlation, which are left out, so their figures are only a rough guide.", "The shares of the highest filled and the lowest empty state are means over any states that are degenerate with them. Those within 0.3 eV can differ, since a flatter band nearby can outweigh that state.", "The rest of the states lies in shells that aren't named, such as most elements' outer s, or in no orbital, as between the atoms. Most metals' empty p shells aren't projected on, so their neighbours' counts and shares take in part of that weight.", "The d shells of Ce and U are wide enough to take in part of the neighbours' states, so their weight in the filled states can be too high.", "These states are calculated without spin–orbit coupling, which would split Br 4p and Ce 4f, and could mix or swap the make-up of the band edges.", "The remaining notes are on the crystal's structure and ground state.", "r²SCAN leaves the 4f electron of trivalent Ce at the Fermi level, which can make an insulator a metal. A partly filled 4f shell has several states in r²SCAN, and a calculation can end in one that is up to 0.1 eV per atom above the lowest.", "A partly filled 5f shell has several states in r²SCAN, and a calculation can end in one that is up to 0.1 eV per atom above the lowest, with another gap and another ranking of the magnetic orders.", "The ground state's moments on uranium are the spins alone, without the orbital moments that spin–orbit coupling brings. The real moments on uranium, and their order, may be quite different, or they may vanish.", "r²SCAN puts the filled 5f levels of uranium too high and the empty ones too low, so the real gap may be much wider than r²SCAN's, as it was by 1.5 to 2 eV in our tests of three dioxides.", "The ground state's two gaps alone don't show whether spin–orbit coupling has inverted the bands.", "r²SCAN+rVV10 can choose the wrong magnetic order, or give one to a crystal that really has none."], "caution": "The crystal's structure or ground state is in some doubt; see the notes after the results.", "structure": {"cell": {"a": 4.005, "c": 13.986}, "sites": [["Ce", "1a", 0, 0, 0], ["U", "1b", 0, 0, 0.5], ["H", "1c", "1/3", "2/3", 0], ["H", "1f", "2/3", "1/3", 0.5], ["Br", "2h", "1/3", "2/3", 0.3608], ["Br", "2i", "2/3", "1/3", 0.1397]], "relaxed_in": "r²SCAN+rVV10", "starting_structure": "a calculated one from the Open Quantum Materials Database"}, "values": {"filled_shells": {"Ce 5d": {"electrons_per_atom": 1.8, "centre_eV": null, "lower_mark_eV": null, "upper_mark_eV": -3.3}, "Ce 4f": {"electrons_per_atom": 1.2, "centre_eV": -0.92, "lower_mark_eV": -3.6, "upper_mark_eV": -0.6}, "U 6d": {"electrons_per_atom": 1.9, "centre_eV": null, "lower_mark_eV": null, "upper_mark_eV": -3.0}, "U 5f": {"electrons_per_atom": 2.7, "centre_eV": -0.38, "lower_mark_eV": -3.0, "upper_mark_eV": 0.0}, "H 1s": {"electrons_per_atom": 1.1, "centre_eV": -4.18, "lower_mark_eV": -6.0, "upper_mark_eV": -3.2}, "Br 4p": {"electrons_per_atom": 5.2, "centre_eV": -4.4, "lower_mark_eV": -5.6, "upper_mark_eV": -3.6}}, "shares_within_0.3_eV_of_the_valence_band_top_percent": {"U 5f": 93, "U 6d": 4, "Br 4p": 3}, "shares_within_0.3_eV_of_the_conduction_band_bottom_percent": {"Ce 4f": 96, "Ce 5d": 2, "Br 4p": 1}, "shares_of_the_highest_filled_state_percent": {"U 5f": 91, "Br 4p": 4, "U 6d": 4, "H 1s": 1, "the rest": 1}, "shares_of_the_lowest_empty_state_percent": {"Ce 4f": 97, "Ce 5d": 2, "the rest": 1}}, "ground_state": {"method": "r²SCAN+rVV10", "program": "our DFT code", "energy_above_hull_meV_per_atom": 0, "magnetic_order": "antiferromagnetic"}, "notes_on_the_results": {"notes": ["Part of Ce 5d lies far down, among the s bands, which pull its lower mark down to −10.9 eV, and can pull its centre too, which comes out at −4.60 eV, so neither is given as a value.", "Part of U 6d lies far down, among the s bands, which pull its lower mark down to −12.5 eV, and can pull its centre too, which comes out at −5.03 eV, so neither is given as a value.", "Energies are from the valence-band top, and states are counted down to −12 eV, or −17 for Ce 5d, U 6d and Br 4p. A shell may have gaps between its marks, so its centre is a mean and needn't be a level. Weight in a distant band can pull a mark far out, and the centre too.", "The remaining notes are on the crystal's structure and ground state.", "A distortion to a lower symmetry shifts atoms by up to 0.01 Å, which is averaged out in the structure that is given."]}, "run_times": {"this_property": ["Our DFT code, r²SCAN+rVV10 single point with density of states, 2 runs (16 atoms, 448-point k-mesh for the density of states, spin-polarised): 2.7 min (105 k-points) and 3.4 min (180 k-points) on 16 vCPUs (Intel Xeon)."]}}